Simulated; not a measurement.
{"formula": "BiSb3Te6", "space_group": "R-3m", "property": "refractive index and optical absorption", "method": {"name": "r²SCAN with spin–orbit coupling, by independent particles, without excitons, local fields or phonons", "program": "dft"}, "notes": ["Optical spectrum by independent particles, in the DFT code with r²SCAN and spin–orbit coupling, on the structure that r²SCAN+rVV10 relaxed, without excitons, local fields or phonons. Each transition is smeared by 0.1 eV, which limits how well an onset is placed.", "The remaining notes are on the crystal's structure and ground state.", "The ground state's band edges weren't searched for again with spin–orbit coupling, so its gap with that may be too wide. The ground state's two gaps alone don't show whether spin–orbit coupling has inverted the bands.", "Without spin–orbit coupling, the gap in r²SCAN+rVV10 of a compound of Pb, Bi or Po can be far wider than the real one, as it is in PbTe and Bi₂Te₃.", "With spin–orbit coupling a gap in r²SCAN+rVV10 is usually too narrow, unless the bands are inverted, so it needn't be nearer the real one than the gap without."], "caution": "Some of these results are doubtful; see the notes after them.", "structure": {"cell": {"a": 8.628, "c": 31.106}, "sites": [["Bi", "6c", 0, 0, 0.3984], ["Sb", "18h", 0.1659, 0.8341, 0.9363], ["Te", "3a", 0, 0, 0], ["Te", "6c", 0, 0, 0.2162], ["Te", "9e", 0.5, 0, 0], ["Te", "18h", 0.1621, 0.8379, 0.1192]], "relaxed_in": "r²SCAN+rVV10", "starting_structure": "an ordered model of a disordered alloy, made by putting other elements into a structure from the Materials Project or the Crystallography Open Database and relaxing it with the learned potential PET-OMat"}, "values": {"refractive_index_at_589_nm": null, "onset_of_direct_absorption_at_1_per_μm_eV": null}, "ground_state": {"method": "r²SCAN+rVV10", "program": "dft", "energy_above_hull_meV_per_atom": 0, "magnetic_order": "none"}, "notes_on_the_results": {"notes": ["Since the spectrum couldn't be moved to HSE06's gap, none of the figures in these notes is given as a value.", "The coupling has inverted r²SCAN's bands, as their symmetry shows, so the gap has closed and opened again. A shift would move such a gap the wrong way. So the spectrum isn't moved to HSE06's gap. r²SCAN's least direct gap is 0.14 eV with the coupling and 0.39 without, and its band gap 0.12 and 0.39.", "Averaged over polarisations, absorption reaches 1 per μm (10⁴ cm⁻¹) at 0.14 eV, which is 0.02 eV above the band gap of 0.12 eV, and 10 per μm at 0.79 eV. At 589 nm (2.10 eV) it is 111 per μm.", "The polarisations' onsets lie close together: their spread, from where one reaches 1 per μm to where all do, is 0.06 eV.", "Up to 7 eV, the mean ε₂ has peaks of 16 at 0.3 eV and 51 at 1.8 eV.", "With the ions held, the mean permittivity is 60.18 in the static limit, for a long-wave index of 7.76 and a birefringence of 1.861. At 589 nm the mean refractive index is 4.11 (3.68 across c and 4.86 along c), with a birefringence of 1.174. That photon's energy lies above the direct gap, so the index there is the real part of a complex one, and can change fast with the wavelength. The mean index doesn't rise from 656 nm to 486, where it is 5.38 and 2.85, so it has no Abbe number.", "Sunlight (AM1.5G) offers 69.0 mA/cm² above the band gap of 0.12 eV, of which a film 500 nm thick on a mirror, with no reflection at its front, absorbs 68.9. With only the radiative loss of a perfect absorber with that gap, the film's efficiency would be 0.3%.", "Without the coupling, by the same functional and shift, absorption would reach 1 per μm at 0.56 eV, which is 0.17 eV above its band gap of 0.39 eV; at 589 nm the absorption would be 119 per μm and the index 5.07; the film's efficiency would be 8.7%.", "Local fields would lower the index and the absorption most for light polarised perpendicular to its layers. With the coupling the unshifted direct gap is under 0.15 eV. In this sum one k-point at so narrow a gap stands for its whole cell of the mesh, or is missed, so the absorption near the edge and the permittivity can be out several times over."], "on_the_method": {"known_error": "Our tests don't cover a spectrum that fails its checks."}}, "run_times": {"this_property": ["r²SCAN single point (20 atoms, 16 k-points): 11 s on 4 vCPUs (AMD EPYC).", "r²SCAN single point (20 atoms, 108 k-points): 8 s on 16 vCPUs (AMD EPYC).", "r²SCAN single point with band energies, 3 runs (20 atoms, 49 k-points): from 10 s (bands at 14 k-points) to 16 s (bands at 39 k-points) on 16 vCPUs (AMD EPYC), summing to 37 s.", "HSE06 single point with band energies (20 atoms, 25 k-points, bands at 6 k-points): 67 s on 32 vCPUs (Intel Xeon).", "r²SCAN+SOC single point with band energies (20 atoms, 25 k-points, with a search for the band edges over many further k-points): 48 s on 16 vCPUs (AMD EPYC).", "r²SCAN+SOC ground state and band symmetries (20 atoms, 4×4×4 k-mesh): 4.5 min on 16 vCPUs (AMD EPYC).", "r²SCAN+SOC single point with independent-particle optics (20 atoms, 108 k-points, 864-point k-mesh for the optics, 230 empty bands): 73 min on 32 vCPUs (AMD EPYC).", "r²SCAN single point with independent-particle optics, 2 runs (20 atoms, 115 empty bands): 4.6 min (108 k-points, 864-point k-mesh for the optics) and 18 min (4×4×4 k-mesh) on 16 vCPUs (AMD EPYC).", "Together these used 47 vCPU-hours."]}}